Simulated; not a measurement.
{"formula": "CaNTe", "space_group": "P2_1/c", "property": "band gap under pressure", "method": {"name": "r²SCAN+rVV10, from cells of slightly less and more volume with the shape and atoms relaxed, at 0 K", "program": "dft", "known_error": "In our tests of r²SCAN on nine mostly stiff crystals without moments, the gap's dE/d ln V was on average 1.0 eV from the measured one and its dE/dP 7 meV per GPa, though a soft crystal's error per GPa can be many times that."}, "notes": ["The slopes leave out spin–orbit coupling, which can change them.", "The remaining notes are on the crystal's structure and ground state.", "The gap in r²SCAN+rVV10 is typically 20 to 30% too narrow, by our tests.", "With spin–orbit coupling a gap in r²SCAN+rVV10 is usually too narrow, so it needn't be nearer the real one than the gap without."], "values": {"gap_slope_with_pressure_meV_per_GPa": -134, "gap_slope_with_log_volume_eV": 2.98, "least_direct_gap_slope_with_log_volume_eV": 2.92, "hydrostatic_bulk_modulus_GPa": 22.2}, "structure": {"cell": {"a": 9.361, "b": 4.4, "c": 8.878, "beta": 103.75}, "sites": [["Ca", "4e", 0.1619, 0.2485, 0.4156], ["N", "4e", 0.4471, 0.0596, 0.4868], ["Te", "4e", 0.1853, 0.7498, 0.1714]], "relaxed_in": "r²SCAN+rVV10", "starting_structure": "a calculated one from the Alexandria database"}, "ground_state": {"method": "r²SCAN+rVV10", "program": "dft", "energy_above_hull_meV_per_atom": 102, "band_gap_eV": 1.73, "band_gap_with_spin_orbit_eV": 1.52, "magnetic_order": "none"}, "notes_on_the_results": {"notes": ["With 2% less and more volume (steps of 0.02 in ln V), and the shape and atoms relaxed, the pressure changes by +0.48 and −0.41 GPa, which is a bulk modulus of 22.2 GPa. Each 1% of volume changes a by 0.58%, b by 0.23% and c by 0.18%, and the angles too.", "The r²SCAN+rVV10 gap changes by −58 meV when squeezed and by +61 meV when stretched, so dE/d ln V is 2.98 eV and dE/dP is −134.3 meV per GPa.", "The least direct gap changes by −56 meV when squeezed and by +61 meV when stretched, so its dE/d ln V is 2.92 eV and its dE/dP is −132.0 meV per GPa."]}, "run_times": {"this_property": ["r²SCAN+rVV10 relaxation in a fixed cell, 9 runs (12 atoms, 100 k-points): from 8 s (1 step) to 22 s (5 steps) on 16 vCPUs (AMD EPYC), summing to 2.2 min.", "r²SCAN+rVV10 single point with band energies, 3 runs (12 atoms): from 8 s (30 k-points, bands at 34 k-points) to 9 s (24 k-points, bands at 45 k-points) on 16 vCPUs (AMD EPYC), summing to 25 s.", "Together these used 41 vCPU-minutes."]}}